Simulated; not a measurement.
{"formula": "Ba3Ga3TaSi2O14", "space_group": "P321", "property": "elastic stiffness", "method": {"name": "r²SCAN, from the stresses under strains of about 1% with the atoms relaxed, at 0 K", "program": "dft", "known_error": "In our tests of r²SCAN on semiconductors and insulators without moments, the bulk modulus was typically 6% from the measured one (167 crystals), and the shear modulus 4%, mostly too high (57)."}, "notes": ["The constants are the independent ones, in Voigt's notation, with x along a and y in the plane of a and b.", "The first three moduli are a polycrystal's, as Hill's means of Reuss's and Voigt's bounds, and they give the sound speeds and the Debye temperature. The hydrostatic bulk modulus is a single crystal's, in the limit of zero pressure. The minimum conductivity is Cahill's estimate of what vibrations alone would carry in the same solid fully disordered, at high temperature, and isn't the crystal's.", "An elastically stable crystal can still have unstable vibrations.", "The values leave out spin–orbit coupling.", "The remaining notes are on the crystal's structure and ground state.", "In a wide-gap oxide of Ti, V, Nb, Ta, Mo or W, the gap in r²SCAN is typically 0 to 15% below the measured edge of absorption, by our tests."], "structure": {"cell": {"a": 8.538, "c": 5.195}, "sites": [["Ba", "3e", 0.4311, 0, 0], ["Ga", "3f", 0.7441, 0, 0.5], ["Ta", "1a", 0, 0, 0], ["Si", "2d", "1/3", "2/3", 0.4808], ["O", "2d", "1/3", "2/3", 0.7878], ["O", "6g", 0.1074, 0.2171, 0.7741], ["O", "6g", 0.176, 0.7014, 0.3553]], "relaxed_in": "r²SCAN", "starting_structure": "a measured one from the Crystallography Open Database"}, "values": {"bulk_modulus_GPa": 101, "shear_modulus_GPa": 49.0, "young_modulus_GPa": 126, "poisson_ratio": 0.29, "elastically_stable": true, "elastic_constants_GPa": {"C11": 153, "C12": 65.3, "C13": 76.0, "C33": 174, "C44": 58.6, "C14": -4.3}, "density_g_per_cm3": 5.48, "hydrostatic_bulk_modulus_GPa": 101, "bulk_modulus_bounds_GPa": [101, 102], "shear_modulus_bounds_GPa": [48.3, 49.7], "universal_anisotropy_index": 0.15, "bulk_over_shear_modulus": 2.06, "young_moduli_along_x_y_z_GPa": [110, 110, 121], "linear_compressibilities_along_x_y_z_per_TPa": [3.72, 3.72, 2.5], "longitudinal_sound_speed_km_per_s": 5.51, "transverse_sound_speed_km_per_s": 2.99, "mean_sound_speed_km_per_s": 3.34, "debye_temperature_K": 409, "minimum_lattice_thermal_conductivity_W_per_m_K": 1.1}, "ground_state": {"method": "r²SCAN", "program": "dft", "energy_above_hull_meV_per_atom": 0, "magnetic_order": "none"}, "run_times": {"this_property": ["r²SCAN relaxation in a fixed cell for the elastic constants, 5 runs (23 atoms, 72 k-points): from 12 s (2 steps) to 43 s (7 steps) on 16 vCPUs (AMD EPYC), summing to 2.6 min."]}}